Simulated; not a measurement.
{"material": "amorphous SiO₂/largely crystalline HfO₂ with an oxide layer of 75% Be and 25% Ga", "family": "dipole layers between amorphous silica and largely crystalline hafnia", "design": {"dopant": "Ga", "codopant": "Be", "share": 75}, "added_cations_1e14_per_cm2": {"Be": 5.44, "Ga": 1.81}, "method": "Learned potentials made this structure. NEP89 quenched the two films, and PET-MAD relaxed them, and then, with every mass set to 25 u, melted the middle of the stack at 5000 K, held it at 3200 K for 4.5 ps, cooled it to 1400 K in 9 ps and then to 100 K, and relaxed it. r²SCAN at 500 eV (PAW, Γ point, dipole correction) then relaxed it for up to 12 steps, towards 0.12 eV/Å. Atoms tagged 0 stayed where the potentials put them, and those tagged 2 moved as one body. The undoped stacks' and crystalline oxides' values were calculated beforehand in the DFT code, with the same PAW files. A threshold shift is the vacuum step of a blank, which is the same stack with a layer of HfO₂, less this stack's.", "check_against_measurements": "This method missed its check: for six elements, differences between mean shifts were 0.32 V off, where 0.25 was allowed and predicting no change gives 0.44. That supports a large change's direction, and not its size. The other quantities are unchecked. No measured shift was compared for Be. No measured shift was compared for Ga.", "limits": "There is no silicon channel, gate metal or fixed charge, and the layer was put at the interface by hand. The potentials have no explicit long-range electrostatics. PET-MAD's energies favour large dipoles more than r²SCAN's do, so it probably exaggerates differences between layers. The slab's free faces can set its gap. The melt's height is fixed by an assumed volume for each oxide, which the added thickness mostly repeats.", "note": "This is one small glass. Its step scatters from glass to glass by 0.6 to 1.2 V, depending on the layer, so only the mean of many is a prediction. A state's shares are as the DFT code divides it among the atoms, and another division would give other shares.", "zero_of_the_shifts": "The blank only adds HfO₂ to HfO₂, which should shift nothing, yet its vacuum step lies 0.26 ± 0.05 V from that of the stack with no layer, for an unknown cause. So the zero of these shifts is unsure by about that much, and those from the blank were mostly more negative than the measured ones.", "threshold_shift_of_all_cells_V": {"mean": 0.144, "standard_error": 0.078, "cells": 127, "mean_from_the_stack_with_no_layer": 0.412}, "r2SCAN": {"vacuum_step_hafnia_less_silica_eV": -2.782, "slab_gap_eV": 3.013, "highest_filled_state_shares": {"Si": 0.02, "O": 0.94, "Hf": 0.0, "Be": 0.03, "Ga": 0.0}, "lowest_empty_state_shares": {"Si": 0.0, "O": 0.4, "Hf": 0.57, "Be": 0.0, "Ga": 0.03}, "threshold_shift_V": 0.999, "largest_force_left_eV_per_angstrom": 0.09, "dopants": {"Be": {"effective_coordination_number": 3.31, "oxygen_bond_angstrom": 1.612, "share_of_its_oxygens_on_Si": 0.57, "share_of_its_oxygens_on_Hf": 0.57}, "Ga": {"effective_coordination_number": 3.43, "oxygen_bond_angstrom": 1.827, "share_of_its_oxygens_on_Si": 0.29, "share_of_its_oxygens_on_Hf": 0.57}}, "Si_O_Si_bridges": 41, "oxygens_on_one_Si": 14, "O_O_bonds": 0}, "structure_from_the_learned_potentials": {"cell_angstrom": [10.5, 10.5, 28.0], "elements": "Si Si Si O O Si O Si O O O O O Si O Si O Si O O O Si O O Si O O O O O Si Si Si O Si Si O Si O O O O Si O Si O O O O O Si Si O O O Si Si O O O Si O O Si O O O O O O O O O O Hf O Hf Hf Hf O O Hf O O O O O O Hf Hf O Hf Hf O O Hf Hf O O Hf Hf Hf O O O Hf O Hf O Hf Hf O O O O O Hf O O Hf O O O O O O O O O O Hf O O O O O Hf O O Hf O O O Hf Be Ga Be O Be O O O O Ga Be Be O O Be O O", "tags": "01111111100001010101110111110010001100111110011111000000000100001001011121112222112112211221212212122121211122121112112211112121121122212122222111111111111111111", "positions_angstrom": [[6.223, 4.49, 6.61], [6.146, 4.285, 9.696], [8.707, 3.687, 11.41], [2.872, 4.748, 10.958], [8.971, 3.603, 15.209], [1.723, 5.678, 10.354], [1.053, 4.978, 9.097], [10.257, 5.717, 12.788], [8.244, 8.28, 11.988], [4.187, 0.811, 5.959], [7.568, 8.087, 6.061], [6.368, 3.982, 8.137], [7.666, 4.291, 5.862], [4.026, 6.463, 13.753], [9.73, 7.758, 7.542], [3.538, 1.287, 12.01], [4.166, 2.169, 8.153], [0.072, 3.394, 14.72], [9.373, 4.705, 7.796], [10.213, 1.009, 16.824], [7.573, 8.816, 14.993], [4.017, 8.924, 12.213], [4.89, 8.663, 6.414], [9.893, 0.189, 12.615], [6.534, 7.591, 15.446], [7.556, 4.033, 10.37], [10.088, 7.128, 13.669], [6.53, 9.664, 10.496], [3.679, 10.112, 8.252], [10.27, 10.38, 7.269], [6.921, 9.461, 8.982], [9.988, 9.17, 8.283], [6.169, 7.696, 6.87], [6.127, 0.39, 8.434], [6.917, 9.18, 11.962], [4.449, 4.849, 11.202], [9.416, 6.224, 5.512], [9.2, 7.764, 6.007], [8.876, 5.098, 12.23], [5.569, 8.395, 12.366], [4.148, 3.648, 15.508], [0.884, 8.642, 11.451], [1.858, 8.535, 10.198], [8.571, 9.499, 8.96], [10.389, 3.931, 8.808], [5.325, 6.915, 14.66], [8.462, 2.534, 12.568], [9.897, 3.382, 10.286], [2.291, 7.041, 9.764], [7.807, 6.521, 15.582], [9.216, 4.729, 6.166], [3.746, 9.859, 6.632], [6.428, 7.874, 8.493], [5.076, 3.48, 6.004], [2.205, 9.547, 6.092], [0.645, 10.102, 5.936], [0.906, 2.618, 6.267], [0.977, 9.071, 8.903], [0.717, 1.18, 5.464], [1.921, 1.278, 12.022], [3.995, 2.358, 6.533], [5.842, 6.102, 6.571], [2.51, 2.918, 6.141], [4.596, 0.791, 8.915], [4.185, 1.055, 10.472], [0.59, 2.769, 7.887], [10.373, 3.712, 5.59], [4.714, 5.444, 12.671], [10.183, 8.895, 5.241], [5.138, 3.449, 10.696], [7.123, 0.041, 12.851], [5.355, 5.692, 10.07], [9.784, 4.473, 20.937], [3.294, 7.749, 13.07], [8.108, 4.86, 16.935], [2.841, 5.341, 17.276], [1.035, 0.338, 21.23], [6.284, 8.247, 22.327], [2.78, 3.0, 22.329], [6.284, 9.721, 20.938], [4.386, 2.92, 18.514], [9.909, 1.868, 18.585], [6.283, 1.748, 20.744], [0.989, 0.403, 19.047], [10.135, 8.338, 17.559], [4.532, 1.704, 22.702], [1.034, 1.709, 22.702], [4.529, 0.466, 19.06], [6.249, 1.71, 18.529], [9.784, 3.002, 22.329], [2.785, 9.723, 20.943], [9.499, 7.741, 15.538], [6.281, 2.999, 22.329], [8.165, 5.908, 18.862], [1.034, 6.957, 22.703], [9.787, 8.251, 22.331], [4.432, 9.683, 17.182], [2.784, 1.751, 20.744], [2.496, 8.447, 17.282], [4.533, 0.337, 21.229], [4.531, 5.585, 21.222], [6.428, 0.298, 14.844], [6.287, 6.997, 20.74], [7.753, 8.504, 19.011], [8.03, 1.704, 22.7], [0.973, 9.844, 17.104], [2.881, 5.73, 14.565], [2.803, 1.687, 18.655], [8.035, 6.954, 22.696], [1.033, 5.59, 21.226], [6.268, 7.245, 18.651], [1.03, 4.151, 22.756], [4.574, 5.74, 19.103], [1.304, 3.018, 18.61], [0.413, 4.483, 13.591], [4.532, 4.145, 22.75], [0.824, 4.737, 17.573], [1.071, 6.068, 19.085], [9.79, 1.753, 20.745], [2.784, 8.249, 22.329], [0.009, 9.557, 15.302], [6.735, 3.343, 17.455], [6.111, 0.522, 16.968], [8.099, 1.07, 19.039], [8.032, 4.146, 22.751], [5.945, 8.193, 16.84], [9.786, 9.723, 20.942], [4.513, 8.297, 18.824], [6.22, 5.739, 17.173], [6.283, 4.47, 20.937], [2.943, 6.958, 18.618], [10.003, 5.935, 16.541], [4.535, 6.952, 22.696], [2.782, 7.0, 20.742], [9.794, 7.003, 20.743], [4.768, 9.809, 15.242], [8.032, 5.585, 21.225], [3.304, 9.055, 10.752], [2.78, 4.473, 20.94], [8.033, 0.335, 21.229], [4.536, 9.394, 22.754], [8.032, 9.395, 22.755], [1.036, 9.399, 22.759], [4.757, 4.421, 17.282], [9.91, 0.731, 15.224], [9.264, 7.521, 18.968], [0.687, 1.114, 12.843], [4.097, 2.46, 12.976], [8.532, 0.905, 12.98], [0.338, 1.841, 14.293], [6.316, 2.326, 14.536], [4.026, 10.417, 12.8], [9.507, 3.718, 17.938], [9.894, 8.886, 12.312], [7.934, 2.574, 14.364], [2.76, 4.427, 15.277], [1.289, 3.781, 15.789], [2.747, 0.516, 17.024], [4.842, 2.865, 14.231], [0.674, 6.01, 11.523], [8.448, 1.048, 14.697]]}, "structure_after_r2SCAN": {"cell_angstrom": [10.5, 10.5, 28.0], "elements": "Si Si Si O O Si O Si O O O O O Si O Si O Si O O O Si O O Si O O O O O Si Si Si O Si Si O Si O O O O Si O Si O O O O O Si Si O O O Si Si O O O Si O O Si O O O O O O O O O O Hf O Hf Hf Hf O O Hf O O O O O O Hf Hf O Hf Hf O O Hf Hf O O Hf Hf Hf O O O Hf O Hf O Hf Hf O O O O O Hf O O Hf O O O O O O O O O O Hf O O O O O Hf O O Hf O O O Hf Be Ga Be O Be O O O O Ga Be Be O O Be O O", "tags": "01111111100001010101110111110010001100111110011111000000000100001001011121112222112112211221212212122121211122121112112211112121121122212122222111111111111111111", "positions_angstrom": [[6.223, 4.49, 6.61], [6.08, 4.182, 9.696], [8.644, 3.529, 11.4], [2.88, 5.075, 11.17], [9.168, 3.45, 15.111], [1.695, 5.714, 10.311], [1.181, 4.798, 9.131], [10.23, 5.563, 12.665], [8.395, 8.176, 11.829], [4.187, 0.811, 5.959], [7.568, 8.087, 6.061], [6.368, 3.982, 8.137], [7.666, 4.291, 5.862], [4.205, 6.302, 13.728], [9.73, 7.758, 7.542], [3.642, 1.134, 11.999], [4.166, 2.169, 8.153], [0.254, 3.262, 14.56], [9.373, 4.705, 7.796], [10.474, 0.802, 16.725], [7.8, 8.634, 14.926], [4.154, 8.741, 12.117], [4.89, 8.663, 6.414], [10.02, 0.087, 12.487], [6.754, 7.414, 15.357], [7.337, 3.623, 10.51], [10.16, 6.912, 13.618], [6.58, 9.654, 10.49], [3.679, 10.112, 8.252], [10.27, 10.38, 7.269], [6.922, 9.466, 8.96], [9.988, 9.17, 8.283], [6.169, 7.696, 6.87], [6.127, 0.39, 8.434], [7.047, 9.056, 11.882], [4.463, 4.876, 11.203], [9.416, 6.224, 5.512], [9.2, 7.764, 6.007], [8.803, 4.94, 12.226], [5.721, 8.252, 12.304], [4.338, 3.478, 15.449], [1.144, 8.598, 11.488], [1.963, 8.507, 10.109], [8.571, 9.499, 8.96], [10.389, 3.931, 8.808], [5.52, 6.763, 14.605], [8.569, 2.372, 12.574], [9.806, 3.38, 10.242], [2.201, 7.015, 9.558], [8.01, 6.334, 15.527], [9.216, 4.729, 6.166], [3.746, 9.859, 6.632], [6.428, 7.874, 8.493], [5.076, 3.48, 6.004], [2.205, 9.547, 6.092], [0.645, 10.102, 5.936], [0.906, 2.618, 6.267], [0.977, 9.071, 8.903], [0.717, 1.18, 5.464], [2.034, 1.201, 11.941], [3.995, 2.358, 6.533], [5.842, 6.102, 6.571], [2.51, 2.918, 6.141], [4.596, 0.791, 8.915], [4.289, 0.957, 10.483], [0.59, 2.769, 7.887], [10.373, 3.712, 5.59], [4.892, 5.205, 12.723], [10.183, 8.895, 5.241], [4.832, 3.454, 10.49], [7.29, -0.126, 12.821], [5.518, 5.67, 10.177], [10.037, 4.197, 20.84], [3.474, 7.542, 12.973], [8.334, 4.622, 16.832], [3.066, 5.078, 17.196], [1.288, 0.062, 21.133], [6.537, 7.971, 22.23], [3.033, 2.724, 22.232], [6.537, 9.445, 20.841], [4.626, 2.648, 18.443], [10.154, 1.619, 18.485], [6.536, 1.472, 20.647], [1.239, 0.146, 18.948], [10.426, 8.121, 17.49], [4.785, 1.428, 22.605], [1.287, 1.433, 22.605], [4.765, 0.195, 18.977], [6.493, 1.458, 18.445], [10.036, 2.726, 22.232], [3.038, 9.447, 20.847], [9.693, 7.555, 15.451], [6.534, 2.723, 22.232], [8.406, 5.623, 18.804], [1.287, 6.681, 22.606], [10.04, 7.975, 22.234], [4.664, 9.422, 17.106], [3.037, 1.475, 20.647], [2.753, 8.21, 17.218], [4.786, 0.061, 21.132], [4.784, 5.309, 21.126], [6.647, 0.126, 14.805], [6.54, 6.721, 20.643], [8.041, 8.211, 18.896], [8.282, 1.428, 22.604], [1.224, 9.613, 16.972], [3.059, 5.633, 14.592], [3.038, 1.426, 18.558], [8.288, 6.678, 22.599], [1.286, 5.314, 21.13], [6.53, 6.99, 18.558], [1.283, 3.875, 22.659], [4.81, 5.466, 19.017], [1.549, 2.767, 18.489], [0.503, 4.322, 13.372], [4.785, 3.869, 22.653], [1.028, 4.488, 17.474], [1.303, 5.816, 18.994], [10.043, 1.477, 20.649], [3.037, 7.973, 22.232], [0.214, 9.364, 15.204], [6.963, 3.09, 17.381], [6.348, 0.276, 16.905], [8.346, 0.817, 18.95], [8.285, 3.87, 22.655], [6.195, 7.972, 16.781], [10.039, 9.447, 20.846], [4.764, 8.018, 18.755], [6.454, 5.488, 17.097], [6.536, 4.194, 20.84], [3.186, 6.697, 18.517], [10.186, 5.729, 16.519], [4.788, 6.676, 22.599], [3.035, 6.724, 20.645], [10.047, 6.727, 20.646], [5.015, 9.578, 15.168], [8.285, 5.309, 21.128], [3.489, 8.845, 10.626], [3.034, 4.197, 20.844], [8.286, 0.059, 21.132], [4.789, 9.118, 22.657], [8.285, 9.119, 22.658], [1.289, 9.123, 22.662], [5.006, 4.158, 17.226], [10.126, 0.569, 15.139], [9.551, 7.211, 18.843], [0.806, 0.994, 12.737], [4.268, 2.255, 12.971], [8.676, 0.752, 12.922], [0.508, 1.694, 14.191], [6.503, 2.161, 14.506], [4.053, 10.213, 12.739], [9.73, 3.461, 17.842], [10.034, 8.808, 12.116], [8.112, 2.407, 14.277], [2.975, 4.314, 15.274], [1.46, 3.663, 15.629], [2.995, 0.28, 16.925], [5.03, 2.698, 14.185], [0.477, 6.008, 11.33], [8.651, 0.877, 14.65]]}, "run_times": ["melt and quench of 2 cells with the learned potential PET-MAD, 64 runs (161 atoms): 1,880 to 5,848 s each on 4 vCPUs (AMD EPYC, Intel Xeon).", "r²SCAN relaxation, 127 runs (161 atoms): 128 to 845 s each on 16 vCPUs (AMD EPYC, Intel Xeon).", "HSE06 single point, 4 runs (161 atoms): 317 to 617 s each on 16 vCPUs (AMD EPYC)."]}